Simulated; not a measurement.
{"title": "A matched pair for the selective deposition of P-doped Si: PH₂(tBu), with no inhibitor, on bare Si and on Al₂O₃", "precursor": "PH₂(tBu) [(tert-butyl)phosphine]", "series": ["Selective deposition: each precursor, with no inhibitor, on two surfaces. The first is bare Si(100), with buckled dimers (p(2×2)), and the second is amorphous Al₂O₃ with 7.2 OH per nm²", "Selective deposition: PH₂(tBu) [(tert-butyl)phosphine], with no inhibitor, on two surfaces. The first is bare Si(100), with buckled dimers (p(2×2)), and the second is each member in turn"], "method": "Plane-wave PAW DFT, on periodic slabs. Learned potentials quenched any glass and proposed the poses and paths, and r²SCAN+rVV10 refined the lowest, so it gives the structures, bond lengths and charges. The other functionals' energies are single points on those structures, with hybrids only where the slab has a gap. A lower pose or path may exist, and only a few sorts of first reaction were searched.", "known_errors": "Such calculations failed our test of whether they predict a measured selectivity. A kinetic rule, which we fixed beforehand, turned their energies into a call of growth on one surface, on the other, or with no selectivity. It was right for 22 of 50 published cases (44%), where always saying “no selectivity” is right for 25. Of the 25 selective cases it got 6 and had 3 backwards, and it called 9 of the other 25 selective. Where all the functionals agreed it was right for 19 of 38. On 24 further cases it got 11, as does that same guess. This tests the slabs, the energies and that rule together, and says nothing of any one energy's accuracy. The simpler comparisons of rates that are given here weren't tested themselves, and neither they nor the methods' agreement should be read as a forecast of whether or where a film grows. Each surface is one small, ideal patch, which is taken to stay as it is. A rate is that of the most reactive site that was found, however scarce, so a face with few such sites can seem as reactive as one with many. Steps, grain boundaries, dirt, later reactions, the precursor's decomposition in the gas and the growth of nuclei are left out, so a ratio of first steps' rates isn't a film's selectivity. This method's transition states missed our check against measurements: r²SCAN+rVV10 put 18 of 19, mostly of small molecules on silicon and metals, lower against the gas than experiments do, and was off by 0.38 eV on average (76% of their mean size, or 3.7 decades in a rate at 250 °C), and rev-vdW-DF2 by 0.30 eV (59%). A second check judged r²SCAN+rVV10's mean errors by pass marks that we fixed beforehand. Its measurements are mostly of small molecules, and its desorptions mostly of weakly bound ones, near 200 K. The 55 free-energy barriers to desorption from metals were 22% off, mostly too high, which passes, but is no better than guessing one value for all (rev-vdW-DF2 was 30% off, mostly too low, and misses). Without Au and Ag r²SCAN+rVV10's error is 32%, which would miss. The 31 on bare oxides and graphite were 18% off, which passes (rev-vdW-DF2 was 29% off, and misses). The 20 prefactors of desorption were 1.5 decades off, mostly too high, which only just passes, but is no better than guessing one value for all. The 16 free-energy barriers to a first reaction on metals were 26% off, mostly too low, which misses (rev-vdW-DF2 was 26% off, mostly too low, and misses). The 14 free-energy barriers to a layer's decomposition on metals were 51% off, mostly too high, which misses, and is no better than guessing one value for all (rev-vdW-DF2 was 50% off, and misses). The worst was four times too high, in a perfect layer that left its fragments no free site, and 3 more layers gave no value. The 10 chances that a precursor reacts at a collision were 4.2 decades off, too high in 8, which misses, and is no better than guessing one value for all (rev-vdW-DF2 was 4.0 decades off, too high in 8, and misses). About half of those references are our estimates from the dose that saturates a face, whereas the calculation is for its best site. The 12 chances that H₂ or CH₄ reacts at a collision with a metal were 1.6 decades off, too high in 12, which passes (rev-vdW-DF2 was 1.0 decades off, too high in 10, and passes). The 43 full layers' densities were 27% off, which misses. On metals the outcome was right for 42 of 43 molecules that react on heating, and 18 of 27 that leave whole, which misses. Another 5 of its slowest cases hadn't ended. No rate was checked for a precursor of Mo, Ru or Hf, on a native oxide, or for any precursor on a layer. The Al₂O₃ slab isn't in its lowest form. The values here count from the slab as it was prepared, unless they say otherwise.", "definitions": "Energies are electronic ones, in eV, with no zero-point term. A binding energy, a top and a reaction energy count from the surface and the molecule apart, and are negative where they lie lower. A reaction's top is its highest saddle, or what stands in for one, and its products may lie higher still. Its barrier is that top above the whole molecule's bound state, as it's given. No barrier was searched between that state and the gas or a path's start, so the desorption barrier is taken as the binding's size. A reaction's values are those of the site where its path was followed, and its product may lie lower at another. A table of the fastest reaction's rates takes each method's own fastest at each temperature. A star marks what is bound to the surface, and ·H a molecule or ligand that has taken up a hydrogen.", "rates": {"about": "Rates are by transition-state theory, from each named method's energies on r²SCAN+rVV10's structures, with a value for each temperature. The spread is the range of the methods' logarithms. rev-vdW-DF2 and optB88-vdW are close kin, so their agreement shows little. Gases are ideal, with their translation, rigid rotation, symmetry number and spin. Calculated vibrations are r²SCAN+rVV10's harmonic ones, of the whole molecule and of the surface's light atoms that it engages. A small imaginary one counts as real, and any under 50 cm⁻¹ is raised to that. Estimated vibrations come from a rule of ours, which turns a gas's rigid motions into soft vibrations and is fitted to calculated ones, so their prefactors are only typical ones. On 919 calculated states, most of them outside that fit, it misses the free energy's thermal part by 12% on average (about 13-fold in a rate at 280 °C), and by far more with bulky ligands, so it's shifted to match a like calculated state where there is one. Every site is taken to cover 0.2 nm², to match the calculated one, to ignore its neighbours and to trap each molecule that strikes it while it's empty. Desorption follows from that by detailed balance. “At once” marks a constant over kT/h, about 10¹³ s⁻¹, where this theory fails and no spread is given. A reaction's rate is how fast an unreacted site is converted for good, if that were its only reaction. A product can fall back until its by-product leaves, or until a further step uses it up, which is assumed to take a second. Only the time that a site spends unreacted is counted, so a rate can exceed that step's. The rate includes the wait for a molecule, so it can't exceed the collisions, and methods that all reach that limit may still differ on the barrier. Tunnelling, other conformers and a weakly bound molecule's free gliding are left out, so the spread isn't the whole error. These are single steps on an ideal face, and not rates of growth.", "celsius": [400, 500, 600], "pressures_Pa": {"precursor": 10}}, "surfaces": {"bare Si": {"is": "bare Si(100), with buckled dimers (p(2×2))", "note": "The p(2×2) buckling stands in for the real face's closely related c(4×2).", "slab's_band_edges_from_the_vacuum_eV": {"r²SCAN+rVV10": {"highest_filled": -5.35, "lowest_empty": -4.9}, "HSE06-D3(BJ)": {"highest_filled": -5.51, "lowest_empty": -4.7}}}, "Al₂O₃": {"is": "amorphous Al₂O₃ with 7.2 OH per nm²", "note": "This is one patch of 1.1 nm² of one glass, whose sites differ from each other and from other patches'.", "slab's_band_edges_from_the_vacuum_eV": {"r²SCAN+rVV10": {"highest_filled": -6.72, "lowest_empty": -2.14}, "HSE06-D3(BJ)": {"highest_filled": -7.6, "lowest_empty": -1.92}}}}, "precursor_on_the_clean_surfaces": {"bare Si": {"cell": "1.18 nm², 72 atoms before the gas, 2×2 k-points and 510 eV", "doubts": ["Scissions were searched for within a row of dimers. One across the trough between two rows is given only if a pose fell that way, and its top might be lower, as one molecule's was by 0.25 eV."], "whole_molecule": {"held_by": "1 bond between its P and the face's Si", "shortest_distances_Å": {"its P to the face's Si": 2.29}, "binding_energy_eV": {"r²SCAN+rVV10": -1.79, "rev-vdW-DF2": -1.61, "optB88-vdW": -1.69, "HSE06-D3(BJ)": -2.0, "spread": "0.39 eV (22%)"}, "vibrations": "calculated", "desorption": {"log10_prefactor_per_second_at_500_C": 16.9, "log10_rate_constant_per_second": {"r²SCAN+rVV10": [4.7, 6.3, 7.5], "rev-vdW-DF2": [6.1, 7.5, 8.6], "optB88-vdW": [5.5, 7.0, 8.1], "HSE06-D3(BJ)": [3.2, 5.0, 6.3], "spread": [2.9, 2.5, 2.3]}}}, "fastest_reaction_by_r²SCAN+rVV10_at_500_C": {"equation": "PH₂(tBu) → PH(tBu)* + H*", "doubts": ["Some of these results are doubtful; see the notes after them."], "sort": "scission of its P–H bond", "lengths_at_its_top_Å": {"P–H, parting": 1.76, "P–Si, forming": 2.26, "H–Si, forming": 1.82}, "reaction_energy_eV": {"r²SCAN+rVV10": -2.37, "rev-vdW-DF2": -1.96, "optB88-vdW": -2.12, "HSE06-D3(BJ)": -2.4, "spread": "0.44 eV (19%)"}, "vibrations": "calculated", "log10_prefactor_per_second_at_500_C": 13.0, "notes_on_the_results": {"doubts": ["By r²SCAN+rVV10 at 500 °C its product mostly falls back, so its rate rests on the assumed further step, and would be higher if that is quicker.", "Its reaction energy is that of a lower form of the product, to which no way was calculated."]}}, "other_reactions": [{"equation": "PH₂(tBu) → PH₂* + tBu*", "doubts": ["Some of these results are doubtful; see the notes after them."], "r²SCAN+rVV10": {"reaction_energy_eV": -2.92}, "notes_on_the_results": {"doubts": ["Its saddle is that of one stage of the reaction, and wasn't joined to the reactants and the product, so a higher one may lie on the way."]}}]}, "Al₂O₃": {"cell": "1.11 nm², 111 atoms before the gas, 1×1 k-points and 540 eV", "whole_molecule": {"held_by": "1 bond between its P and the face's Al", "shortest_distances_Å": {"its P to the face's Al": 2.58}, "bader_charge_of_the_bound_molecule_e": 0.05, "binding_energy_eV": {"r²SCAN+rVV10": -0.94, "rev-vdW-DF2": -0.86, "optB88-vdW": -1.03, "HSE06-D3(BJ)": -1.07, "ωB97M-V": -0.95, "spread": "0.21 eV (22%)"}, "vibrations": "calculated", "desorption": {"log10_rate_constant_per_second": {"r²SCAN+rVV10": [11.0, 11.8, 12.3], "rev-vdW-DF2": [11.7, 12.3, 12.8], "optB88-vdW": [10.4, 11.2, 11.8], "HSE06-D3(BJ)": [10.1, 11.0, 11.6], "ωB97M-V": [10.9, 11.7, 12.3], "spread": [1.3, 1.2]}}}, "fastest_reaction_by_r²SCAN+rVV10_at_500_C": {"equation": "O–H* + PH₂(tBu) → O–PH(tBu)* + H₂", "doubts": ["Some of these results are doubtful; see the notes after them."], "sort": "exchange of its H with the face's O–H", "lengths_at_its_top_Å": {"O–H, parting": 1.09, "H–H, forming": 1.22}, "reaction_energy_with_the_by_product_in_the_gas_eV": {"r²SCAN+rVV10": -0.48, "rev-vdW-DF2": -0.44, "optB88-vdW": -0.63, "HSE06-D3(BJ)": -0.5, "ωB97M-V": -0.51, "spread": "0.19 eV (40%)"}, "desorption_barrier_of_the_by_product_eV": {"r²SCAN+rVV10": 0.06, "rev-vdW-DF2": 0.06, "optB88-vdW": 0.08, "HSE06-D3(BJ)": 0.08, "ωB97M-V": 0.07, "spread": "0.02 eV"}, "vibrations": "calculated and estimated", "log10_prefactor_per_second_at_500_C": 11.6, "notes_on_the_results": {"doubts": ["Another proposed path, which might be lower, came to nothing in DFT."]}}, "other_reactions": [{"equation": "PH₂(tBu) → C₄H₁₀P* + H*, by P–H scission, with the H going to the face's O", "r²SCAN+rVV10": {"reaction_energy_eV": 0.22}, "notes_on_the_results": {"doubts": ["At 500 °C its product mostly falls back.", "A path with a saddle 0.14 eV lower was passed over, for its poorer product or its other stages."]}}, {"equation": "PH₂(tBu) → PH(tBu)* + H*", "r²SCAN+rVV10": {"reaction_energy_eV": 1.32}, "notes_on_the_results": {"doubts": ["At 500 °C its product mostly falls back."]}}, {"equation": "O–H* + PH₂(tBu) → O–PH₂* + isobutane", "r²SCAN+rVV10": {"reaction_energy_with_the_by_product_in_the_gas_eV": -0.61}}]}}, "run_times": {"about": "Measured hours of all the calculations that this pair draws on, most of which other records share. A card is a GPU.", "programs": ["dft", "dft", "PET-MAD-S 1.6.0", "simple-dftd3 1.7"], "r²SCAN+rVV10": {"core_hours": 175.74}, "rev-vdW-DF2": {"core_hours": 10.08}, "optB88-vdW": {"core_hours": 7.35}, "HSE06-D3(BJ)": {"core_hours": 36.44}, "ωB97M-V": {"core_hours": 66.49, "card_hours": 0.01}, "searches, and other runs": {"core_hours": 244.35, "card_hours": 0.23}}}